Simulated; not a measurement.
{"formula": "NaTaOCl4", "space_group": "C2", "property": "relaxed structure and formation energy", "method": {"name": "r²SCAN+rVV10", "program": "dft", "known_error": "On layered crystals in our tests, it missed measured formation enthalpies by 0.08 eV per atom and volumes by 1.9% on average. Its competing phases and elements may have used any of our builds. Put on one zero, their energies agreed within 0.13 meV per atom in nine of ten, but about one magnetic run in fifty ended in another state."}, "notes": ["The values with spin–orbit coupling rest on a further run, with no atom moved. All the others leave it out.", "The hull is built from a list of measured and predicted phases of these elements, in the same method. Most of those were relaxed by a learned potential and then loosely by DFT, which in a few left the potential's cell as it was.", "In our tests the cohesive energies of 22 transition metals missed by 0.4 eV per atom on average, and a compound carries its elements' errors in proportion.", "A label such as Cl1 counts that element's sites, in the structure's order.", "The formation energy is relative to bcc Na, bcc Ta, O₂ molecules and Cl₂ molecules.", "Our list of phases has no other structure of this formula, so none was compared.", "The gap of a halide in r²SCAN+rVV10 is typically 25 to 35% too narrow, by our tests."], "structure": {"cell": {"a": 12.415, "b": 3.842, "c": 6.824, "beta": 106.88}, "sites": [["Na", "2a", 0, 0, 0], ["Ta", "2b", 0, 0.4824, 0.5], ["O", "2b", 0, 0.9986, 0.5], ["Cl", "4c", 0.136, 0.5039, 0.3144], ["Cl", "4c", 0.1427, 0.5049, 0.82]], "relaxed_in": "r²SCAN+rVV10", "before_relaxation": {"source": "a calculated one, made by putting other elements into a structure from the Materials Project or the Crystallography Open Database and relaxing it with the learned potential PET-OMat", "space_group": "C2", "cell": {"a": 14.085, "b": 3.905, "c": 6.943, "beta": 106.95}, "sites": [["Na", "2a", 0, 0, 0], ["Ta", "2b", 0, 0.4773, 0.5], ["O", "2b", 0, 0.9997, 0.5], ["Cl", "4c", 0.113, 0.5036, 0.2971], ["Cl", "4c", 0.1342, 0.5095, 0.8024]]}}, "values": {"formation_energy_eV_per_atom": -2.088, "energy_above_hull_meV_per_atom": 14, "cohesive_energy_eV_per_atom": 4.6, "band_gap_eV": 3.18, "gap_is_direct": false, "least_direct_gap_eV": 3.24, "density_g_per_cm3": 3.86, "volume_Å3_per_atom": 22.25, "magnetic_order": "none", "formation_energy_with_spin_orbit_eV_per_atom": -2.086, "band_gap_with_spin_orbit_eV": 3.13, "least_direct_gap_with_spin_orbit_eV": 3.17, "dimensions_of_bonding": 2, "is_polar": true, "nearest_neighbours_Å": {"Ta–O": 1.86, "Ta–Cl": 2.38, "Na–Cl": 3.0}, "neighbours": {"Na": "8 Cl at 3.00 to 3.11 Å [NaCl₈ cube]", "Ta": "2 O at 1.86 and 1.98 Å (180° apart) and 4 Cl (2 at 2.38 and 2 at 2.39 Å) [TaO₂Cl₄ octahedron]", "O": "2 Ta at 1.86 and 1.98 Å (180° apart)", "Cl1": "1 Ta at 2.39 Å and 2 Na at 3.00 and 3.02 Å", "Cl2": "1 Ta at 2.38 Å and 2 Na at 3.09 and 3.11 Å"}, "shortest_distances_of_other_pairs_Å": {"Na–O": 3.41, "Na–Na": 3.84, "Ta–Ta": 3.84, "Na–Ta": 3.88}, "lowest_mixture_of_other_formulas": [{"formula": "TaOCl3", "space_group": "P4_2/mnm", "share_of_atoms": 0.714, "formation_energy_eV_per_atom": -2.084, "structure_is_from": "the Materials Project"}, {"formula": "NaCl", "space_group": "Fm-3m", "share_of_atoms": 0.286, "formation_energy_eV_per_atom": -2.147, "structure_is_from": "the Materials Project"}], "energy_above_that_mixture_meV_per_atom": 14}, "notes_on_the_results": {"notes": ["DFT reaches this structure both by itself and after a learned potential has taken the relaxation's first steps. No distortion of lower symmetry was looked for, except any that an order of spins or orbitals brings, so the crystal may be unstable against one.", "Through its 8 Cl, Na shares faces with 2 Na, and edges with 4 Ta. Through its 2 O and 4 Cl, Ta shares edges with 4 Na, and corners with 2 Ta (Ta–O–Ta 180°).", "The strongest bonds, judged by their lengths, form layers, and the shortest contact between those is Cl–Cl at 3.61 Å.", "No moments survive from a start with parallel spins.", "The band gap is indirect, from the zone-boundary point k = (0.5, 0.5, 0) to the zone-boundary point k = (1, 0, 0). The least direct gap lies at a point near k = (0.62, 0.02, 0.05). Here k is in the reciprocal axes of the conventional cell."]}, "run_times": {"relaxation_and_ground_state": ["r²SCAN+rVV10 single point, 3 runs (7 atoms): from 5 s (36 k-points) to 14 s (72 k-points, spin-polarised) on 4 vCPUs (Intel Xeon), summing to 27 s.", "r²SCAN+rVV10 relaxation, 4 runs (7 atoms): from 7 s (36 k-points, 7 steps) to 21 s (72 k-points, 9 steps) on 4 vCPUs (Intel Xeon 6975P-C), summing to 52 s.", "r²SCAN+rVV10 single point with band energies, 3 runs (7 atoms, 72 k-points): from 6 s (bands at 10 k-points) to 16 s (bands at 138 k-points) on 4 vCPUs (Intel Xeon), summing to 30 s.", "r²SCAN+rVV10+SOC single point with band energies (7 atoms, 36 k-points, bands at 12 k-points): 7 s on 16 vCPUs (AMD EPYC).", "Together these used 9.1 vCPU-minutes."]}}